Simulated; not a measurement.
{"formula": "FeCo3", "space_group": "Immm", "property": "magnetocrystalline anisotropy and orbital moments", "method": {"name": "r²SCAN with spin–orbit coupling, in the projected form, by second variation, summed by tetrahedra", "program": "dft", "known_error": "On 20 ferromagnetic metals in our tests, given their measured structures and orders, it had the measured easy direction for 16 and the anisotropy constant within a factor of two for 10, but another order can reverse its sign. r²SCAN has no unique form for spins that can tilt. On 60 random magnets with small cells, in the DFT code but with smearing, older PAW data and coarser k-meshes, the spin–orbit part in its multicollinear form, which we trust less, differed from the projected form's by a median of 21%, and had the other sign for 6. In the projected form, second variation came within 10% of self-consistent runs for 56 of the 58 of those that had both."}, "notes": ["The anisotropy field is 2K/M, the magnetic hardness is √(K/μ₀M²), and the bound on the energy product is for a coercivity as large as that field.", "The anisotropy is for 0 K, and includes the dipolar energy. We haven't tested the orbital moments against measurements.", "An element's sites are numbered as they come in the structure.", "The remaining notes are on the crystal's structure and ground state.", "r²SCAN puts the magnetic metals Cr, Fe and Co too low in energy beside many of their compounds, so one that has been made can seem unstable, most of all where that element is among its competing phases.", "r²SCAN can give a metal moments that are too large, or that the real one lacks, and can choose the wrong order."], "structure": {"cell": {"a": 2.818, "b": 3.986, "c": 15.923}, "sites": [["Fe", "4i", 0, 0, 0.1258], ["Co", "2b", 0, 0.5, 0.5], ["Co", "2d", 0.5, 0, 0.5], ["Co", "4i", 0, 0, 0.376], ["Co", "4j", 0.5, 0, 0.2492]], "relaxed_in": "r²SCAN", "starting_structure": "a calculated one from the Alexandria database"}, "values": {"anisotropy_constant_MJ_per_m3": 0.16, "anisotropy_energy_meV_per_magnetic_atom": 0.011, "easy_axis": "a", "hard_axis": "c", "direction_is_clear_of_the_k_point_error": true, "anisotropy_field_T": 0.18, "magnetic_hardness_parameter": 0.2, "bound_on_the_energy_product_kJ_per_m3": 289, "spin_magnetisation_T": 2.24, "orbital_moments_μB": {"spins along a": {"Fe": 0.054, "Co1": 0.069, "Co2": 0.081, "Co3": 0.067, "Co4": 0.071}, "spins along b": {"Fe": 0.053, "Co1": 0.068, "Co2": 0.077, "Co3": 0.068, "Co4": 0.07}}}, "ground_state": {"method": "r²SCAN", "program": "dft", "energy_above_hull_meV_per_atom": 9, "magnetic_order": "ferromagnetic"}, "notes_on_the_results": {"notes": ["Spin–orbit coupling is added to the collinear state by second variation. In r²SCAN the spin moments within atomic spheres are Fe 3.01, Co1 2.00, Co2 2.10, Co3 1.99, Co4 2.03 μB. The magnetic atoms are taken to be those of Fe, Co1, Co2, Co3 and Co4.", "The easiest direction is a. Spins along b cost 0.0109 meV per magnetic atom more, and along c, the hardest, 0.0228. The barrier between the first two is K = 0.157 MJ/m³, to within about 0.010 from the k-points and how they are summed.", "In meV per magnetic atom, the energy along b less that along a is made of +0.0093 from spin–orbit coupling in second variation with smearing, +0.0003 from removing the smearing and +0.0013 from the dipolar fields between the atoms (without a sample's shape). Half the change in each element's spin–orbit energy is Fe +0.0002, Co +0.0090. That splits what two elements cause together equally between them, and would add up to the first part if second order were exact.", "Orbital moments are means over a site's atoms, projected on orthogonalised (Löwdin) atomic orbitals, in second variation, and positive where parallel to the atom's spin.", "The dipolar part is summed over the spin density of the run without spin–orbit coupling. It leaves out each atom's field on itself, taking an atom to be all the points that lie nearest to it. With touching spheres as the atoms, it would be +0.0012 meV per magnetic atom, in place of +0.0013.", "In its projected form, r²SCAN sees the spin density only along the direction that is being tested, so a tilt of the spins away from that direction has no exchange field.", "The finest k-mesh has 4,096 points. The directions' energies are summed on it by tetrahedra, which have no smearing but converge more slowly with the k-mesh. The density, the spin and orbital moments and the elements' shares have a Gaussian smearing of 0.1 eV. The PAW data and the cutoff, of 561 eV, are the defaults of the DFT code."]}, "run_times": {"this_property": ["r²SCAN single point (8 atoms, 512 k-points, spin-polarised): 32 s on 4 vCPUs (Intel Xeon).", "NumPy and SciPy, dipolar sum over the spin density: 3 s on 4 vCPUs (Intel Xeon).", "r²SCAN single point with force-theorem magnetic anisotropy, continued from the converged state, 2 runs (8 atoms, 512 k-points, spin-polarised): 1.7 min and 5.7 min (4,096-point k-mesh for the non-self-consistent bands) on 4 vCPUs (Intel Xeon).", "Together these used 32 vCPU-minutes."]}}